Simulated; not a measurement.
{"conductor": "TaP (TaAs type)", "space_group": "I4_1md (109)", "shape": "a free-standing (100) film", "atoms_in_the_bare_cut's_repeat": "Ta22P22", "nominal_thickness_nm_at_r²SCAN's_lattice": 1.83, "series": ["The (100) films of TaP (TaAs type)", "Conductors' bare films of about 1.8 nm in thickness"], "about": "The ballistic conductance counts the channels that are open along the current, with the atoms at rest. It's the most that this perfect periodic structure could pass, with ideal contacts, and isn't a resistivity: a real line conducts far less once it's longer than a mean free path, and roughness can scatter its surface's states most.", "method": "Plane-wave PAW DFT in VASP, in r²SCAN, PBEsol, RPBE and PBEsol+SOC, at 450 eV, with the datasets P and Ta_pv, about 15 Å of vacuum and no dipole correction. The structure is r²SCAN's, and in PBEsol and RPBE it's scaled evenly to that method's own bulk volume, without being relaxed again. PBEsol+SOC adds spin–orbit coupling to PBEsol's converged potential, without further self-consistency. The self-consistent run, which gives the work function, has a Gaussian smearing of 0.06 eV, and k-points that span 60 Å or more. In its fixed potential we took the bands and their slopes at 108 k-points in r²SCAN. Our own script then continued each level linearly across its cell of that mesh, found the chemical potential at 300 K, and averaged the number of open channels over the electrons' energies. The bulk's values are calculated likewise, along the same direction, with our tests' finer mesh and shorter step, which may still leave them a few per cent too high. The nominal thickness is that of a layer that holds the conductor's atoms at the bulk's mean volume for an atom. The excess energy is at 0 K, over as much of the bulk crystal as its atoms make. 1 fΩ m² is 10⁻¹⁵ Ω m², and one quantum is 77.5 µS.", "structure_found_by": "It's a flat cut through the crystal. It keeps r²SCAN's bulk lattice along its plane, in the shortest repeat. PBEsol relaxed all its atoms, both as cut and from a shaken start with no symmetry. The shaken one ended no lower, to within 12 meV, so r²SCAN then relaxed the other. Longer repeats and other packings weren't searched, so it needn't be the lowest form, and a real film might reconstruct or break up. r²SCAN's relaxation has 0.1 eV of smearing, and k-points that span 40 Å or more. With those it also tried a start with parallel moments and one with mixed signs. The cell is 0.044 eV lower with moments, so it was relaxed again with them, and the other methods start from those. Each method's final run also started from larger moments, whose state is taken, with no further relaxation, if it's over 3 meV lower. Another magnetic order may be lower still.", "tests": "Our sums gave free electrons' exact conductance within 1% in one, two and three dimensions, but they can miscount at a node or a small gap, usually upwards, unless the mesh there is very fine. Several metals' bulk conductances are within about 1% of those that a second code, our DFT code, gave by another method, and CoSi's and CuAl2's within 3%. A finer mesh moved most tested bulks' by at most about 1%. In seven films, of Cu, Ru, Mo, NiAl, MoP, CoSi and NbAs, a cutoff of 600 eV, 5 Å more vacuum, denser k-points or a finer mesh for the bands moved r²SCAN's conductance by at most 1.1%, its excess energy by 0.4% and its work function by 0.03 eV (0.7%). ", "lab_check": "The conductance hasn't been checked against measurements. The work functions missed our check, on 24 clean faces of ten elements, in films of 1.5 nm or more, against Derry, Kern and Worth's recommended values (as arXiv:1902.07811 quotes them). On average r²SCAN's were 0.28 eV (5.9%) off, PBEsol's 0.20 eV (4.2%) and RPBE's 0.41 eV (8.7%), mostly too low, where our mark was 5%. Their changes between faces were 38 to 43% off, against a mark of 35%, though about 89% had the right sign.", "doubts": ["Some of these results are doubtful; see the notes after them."], "results": {"r²SCAN": {"ballistic_conductance_along": {"[010]": {"in_quanta_of_2e2_over_h_per_nm_of_width": 3.92, "per_area_of_the_cross_section_per_fOhm_m2": 0.166, "the_bulk's_per_fOhm_m2": 0.0484, "over_the_bulk's": 3.43, "quanta_with_the_chemical_potential_shifted_by_eV": {"-0.2": 6.66, "-0.1": 5.76, "+0.1": 3.54, "+0.2": 4.16}, "percent_in_the_up_spin": 50, "conductivity_over_the_bulk's_if_all_states_had_one_lifetime": 2.17}, "[001]": {"in_quanta_of_2e2_over_h_per_nm_of_width": 1.62, "per_area_of_the_cross_section_per_fOhm_m2": 0.0687, "the_bulk's_per_fOhm_m2": 0.0235, "over_the_bulk's": 2.92, "quanta_with_the_chemical_potential_shifted_by_eV": {"-0.2": 1.95, "-0.1": 2.44, "+0.1": 1.6, "+0.2": 2.33}, "percent_in_the_up_spin": 63, "conductivity_over_the_bulk's_if_all_states_had_one_lifetime": 1.57}}, "density_of_states_at_the_chemical_potential_per_eV_and_atom_of_the_conductor": 0.166, "the_bulk's_density_of_states": 0.0328, "work_function_eV": 4.79, "excess_energy_eV_per_atom": 0.313, "excess_energy_per_nominal_surface_J_m2": 2.91, "moments_in_the_atoms'_spheres_muB": {"least": -0.05, "most": 0.29, "sum": 0.56}}, "PBEsol": {"lengths_scaled_by": 0.994, "ballistic_conductance_along": {"[010]": {"in_quanta_of_2e2_over_h_per_nm_of_width": 4.76, "per_area_of_the_cross_section_per_fOhm_m2": 0.203, "the_bulk's_per_fOhm_m2": 0.0482, "over_the_bulk's": 4.21, "quanta_with_the_chemical_potential_shifted_by_eV": {"-0.2": 7.14, "-0.1": 5.18, "+0.1": 3.47, "+0.2": 3.6}, "conductivity_over_the_bulk's_if_all_states_had_one_lifetime": 2.18}, "[001]": {"in_quanta_of_2e2_over_h_per_nm_of_width": 1.86, "per_area_of_the_cross_section_per_fOhm_m2": 0.0792, "the_bulk's_per_fOhm_m2": 0.0241, "over_the_bulk's": 3.28, "quanta_with_the_chemical_potential_shifted_by_eV": {"-0.2": 2.16, "-0.1": 2.0, "+0.1": 1.88, "+0.2": 3.26}, "conductivity_over_the_bulk's_if_all_states_had_one_lifetime": 1.37}}, "density_of_states_at_the_chemical_potential_per_eV_and_atom_of_the_conductor": 0.27, "the_bulk's_density_of_states": 0.0335, "work_function_eV": 4.77, "excess_energy_eV_per_atom": 0.327, "excess_energy_per_nominal_surface_J_m2": 3.08, "moments_in_the_atoms'_spheres_muB": "none"}, "RPBE": {"lengths_scaled_by": 1.0073, "ballistic_conductance_along": {"[010]": {"in_quanta_of_2e2_over_h_per_nm_of_width": 3.78, "per_area_of_the_cross_section_per_fOhm_m2": 0.159, "the_bulk's_per_fOhm_m2": 0.0478, "over_the_bulk's": 3.33, "quanta_with_the_chemical_potential_shifted_by_eV": {"-0.2": 6.25, "-0.1": 5.63, "+0.1": 3.68, "+0.2": 4.19}, "percent_in_the_up_spin": 47, "conductivity_over_the_bulk's_if_all_states_had_one_lifetime": 1.96}, "[001]": {"in_quanta_of_2e2_over_h_per_nm_of_width": 1.69, "per_area_of_the_cross_section_per_fOhm_m2": 0.071, "the_bulk's_per_fOhm_m2": 0.0239, "over_the_bulk's": 2.97, "quanta_with_the_chemical_potential_shifted_by_eV": {"-0.2": 1.89, "-0.1": 2.33, "+0.1": 1.81, "+0.2": 2.86}, "percent_in_the_up_spin": 57, "conductivity_over_the_bulk's_if_all_states_had_one_lifetime": 1.42}}, "density_of_states_at_the_chemical_potential_per_eV_and_atom_of_the_conductor": 0.207, "the_bulk's_density_of_states": 0.036, "work_function_eV": 4.61, "excess_energy_eV_per_atom": 0.278, "excess_energy_per_nominal_surface_J_m2": 2.55, "moments_in_the_atoms'_spheres_muB": {"least": -0.03, "most": 0.21, "sum": 0.42}}, "PBEsol+SOC": {"lengths_scaled_by": 0.994, "ballistic_conductance_along": {"[010]": {"in_quanta_of_2e2_over_h_per_nm_of_width": 3.95, "per_area_of_the_cross_section_per_fOhm_m2": 0.168, "the_bulk's_per_fOhm_m2": 0.0333, "over_the_bulk's": 5.06, "quanta_with_the_chemical_potential_shifted_by_eV": {"-0.2": 6.19, "-0.1": 4.38, "+0.1": 2.93, "+0.2": 3.14}, "conductivity_over_the_bulk's_if_all_states_had_one_lifetime": 2.89}, "[001]": {"in_quanta_of_2e2_over_h_per_nm_of_width": 1.77, "per_area_of_the_cross_section_per_fOhm_m2": 0.0755, "the_bulk's_per_fOhm_m2": 0.0184, "over_the_bulk's": 4.1, "quanta_with_the_chemical_potential_shifted_by_eV": {"-0.2": 1.92, "-0.1": 1.66, "+0.1": 2.02, "+0.2": 3.08}, "conductivity_over_the_bulk's_if_all_states_had_one_lifetime": 2.1}}, "density_of_states_at_the_chemical_potential_per_eV_and_atom_of_the_conductor": 0.297, "the_bulk's_density_of_states": 0.0335}}, "agreement_on_the_conductance_per_area": {"[010]": {"range_across_methods_as_percent_of_their_mean": 25, "it_is": "above the bulk's in every method"}, "[001]": {"range_across_methods_as_percent_of_their_mean": 14, "it_is": "above the bulk's in every method"}}, "inside_the_film": {"about": "In r²SCAN. The shares of the conductance along [010] weigh each state by its projections on the atoms' spheres, which favour d orbitals.", "layers": 11, "spacings_of_the_top_layers_in_the_bulk_and_here_A": [[1.662, 1.58], [1.662, 1.694], [1.662, 1.658]], "percent_of_the_conductance_by_layer_from_the_top": [["Ta2P2", 16.8], ["Ta2P2", 9.7], ["Ta2P2", 8.5], ["Ta2P2", 5.7], ["Ta2P2", 6.4], ["Ta2P2", 5.8], ["Ta2P2", 6.4], ["Ta2P2", 5.7], ["Ta2P2", 8.5], ["Ta2P2", 9.7], ["Ta2P2", 16.8]]}, "structure_in_r²SCAN": {"repeat_A": [[3.3248, 0.0, 0.0], [0.0, 11.3964, 0.0]], "currents'_directions": {"[010]": [1.0, 0.0, 0.0], "[001]": [0.0, -1.0, 0.0]}, "atoms_A": [["P", 1.662, 7.568, 7.478], ["P", 0.0, 4.565, 7.428], ["Ta", 1.662, 2.734, 7.629], ["Ta", 0.0, 0.269, 7.601], ["P", 0.0, 1.94, 9.282], ["P", 1.662, 10.501, 9.085], ["Ta", 0.0, 8.52, 9.081], ["Ta", 1.662, 5.674, 9.009], ["P", 1.662, 7.578, 10.759], ["P", 0.0, 4.783, 10.772], ["Ta", 1.662, 2.879, 10.878], ["Ta", 0.0, -0.009, 10.826], ["P", 0.0, 1.89, 12.508], ["P", 1.662, 10.427, 12.474], ["Ta", 0.0, 8.527, 12.442], ["Ta", 1.662, 5.699, 12.445], ["P", 1.662, 7.589, 14.125], ["P", 0.0, 4.75, 14.129], ["Ta", 1.662, 2.852, 14.156], ["Ta", 0.0, -0.021, 14.144], ["P", 0.0, 1.885, 15.8], ["P", 1.662, 10.427, 15.8], ["Ta", 0.0, 8.528, 15.8], ["Ta", 1.662, 5.693, 15.8], ["P", 1.662, 7.589, 17.475], ["P", 0.0, 4.75, 17.471], ["Ta", 1.662, 2.852, 17.444], ["Ta", 0.0, -0.021, 17.456], ["P", 0.0, 1.89, 19.092], ["P", 1.662, 10.427, 19.126], ["Ta", 0.0, 8.527, 19.158], ["Ta", 1.662, 5.699, 19.155], ["P", 1.662, 7.578, 20.841], ["P", 0.0, 4.783, 20.828], ["Ta", 1.662, 2.879, 20.722], ["Ta", 0.0, -0.009, 20.774], ["P", 0.0, 1.94, 22.318], ["P", 1.662, 10.501, 22.515], ["Ta", 0.0, 8.52, 22.519], ["Ta", 1.662, 5.674, 22.591], ["P", 1.662, 7.568, 24.122], ["P", 0.0, 4.565, 24.172], ["Ta", 1.662, 2.734, 23.971], ["Ta", 0.0, 0.269, 23.999]], "their_moments_muB": [0.01, 0.0, -0.05, 0.29, -0.01, -0.01, 0.01, 0.02, 0.0, 0.0, 0.02, 0.01, 0.0, 0.0, 0.0, 0.0, 0.0, 0.0, 0.0, 0.0, 0.0, 0.0, 0.0, 0.0, 0.0, 0.0, 0.0, 0.0, 0.0, 0.0, 0.0, 0.0, 0.0, 0.0, 0.02, 0.01, -0.01, -0.01, 0.01, 0.02, 0.01, 0.0, -0.05, 0.29]}, "notes_on_the_results": {"doubts": ["It has moments in r²SCAN, unlike the bulk in these runs. r²SCAN tends to overestimate a metal's moments, so they may be too large or spurious.", "The methods differ by over half on the largest moment, which is part of their spread.", "In r²SCAN the conductance changes by over half within 0.1 eV of the chemical potential, so a small error in the levels would move it much."]}, "run_times": ["r²SCAN relaxation of a bulk crystal, in VASP, 2 runs (4 atoms): 54 to 181 s each on 16 vCPUs (AMD EPYC, Intel Xeon).", "r²SCAN bands of a bulk crystal, in VASP (4 atoms): 4,726 s on 32 vCPUs (Intel Xeon).", "PBEsol relaxation of a bulk crystal, in VASP, 2 runs (4 atoms): 17 to 97 s each on 16 vCPUs (AMD EPYC).", "PBEsol bands of a bulk crystal, in VASP (4 atoms): 1,688 s on 32 vCPUs (Intel Xeon).", "RPBE relaxation of a bulk crystal, in VASP, 2 runs (4 atoms): 16 to 93 s each on 16 vCPUs (AMD EPYC, Intel Xeon).", "RPBE bands of a bulk crystal, in VASP (4 atoms): 1,651 s on 32 vCPUs (Intel Xeon).", "PBEsol bands with spin–orbit coupling of a bulk crystal, in VASP (4 atoms): 15,539 s on 32 vCPUs (Intel Xeon).", "PBEsol relaxation of a film, in VASP, 2 runs (44 atoms): 3,260 to 3,553 s each on 32 vCPUs (AMD EPYC).", "r²SCAN relaxation of a film, in VASP, 2 runs (44 atoms): 7,503 to 18,235 s each on 32 vCPUs (AMD EPYC).", "r²SCAN single point of a film, in VASP, 3 runs (44 atoms): 2,984 to 11,514 s each on 32 vCPUs (AMD EPYC, Intel Xeon).", "r²SCAN bands of a film, in VASP (44 atoms): 31,773 s on 32 vCPUs (Intel Xeon).", "r²SCAN single point of a bulk crystal, in VASP (4 atoms): 228 s on 16 vCPUs (AMD EPYC).", "PBEsol bands of a film, in VASP (44 atoms): 9,842 s on 32 vCPUs (Intel Xeon).", "PBEsol single point of a film, in VASP (44 atoms): 4,186 s on 32 vCPUs (Intel Xeon).", "PBEsol single point of a bulk crystal, in VASP (4 atoms): 96 s on 16 vCPUs (AMD EPYC).", "RPBE bands of a film, in VASP (44 atoms): 11,791 s on 32 vCPUs (Intel Xeon).", "RPBE single point of a film, in VASP (44 atoms): 3,182 s on 32 vCPUs (AMD EPYC).", "RPBE single point of a bulk crystal, in VASP (4 atoms): 173 s on 16 vCPUs (AMD EPYC).", "PBEsol bands with spin–orbit coupling of a film, in VASP (44 atoms): 16,121 s on 32 vCPUs (AMD EPYC)."]}